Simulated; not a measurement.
{"formula": "Sc4Ru3Al", "space_group": "P4/mmm", "property": "optical response and colour of a metal", "method": {"name": "r²SCAN", "program": "dft", "known_error": "In our tests on 21 metals, its reflectance near 633 nm missed the measured one by 4 percentage points in the median, but by 19 to 28 in copper, TiN and AuAl₂, and in an earlier test by 38 in VN."}, "notes": ["The spectrum is that of independent particles, without local fields or spin–orbit coupling. The free electrons' damping isn't calculated, but taken as 0.1 eV. The transitions between bands are smeared by 0.1 eV, and their lifetimes, which would smooth peaks and dips, are left out.", "A reflectance is a flat surface's at normal incidence, and the colour is that of its mirror reflection in daylight. They and ε are means over polarisations. The film is free-standing and has that mean ε, and the sunlight is AM1.5G. The sphere is far smaller than the wavelength, and a value for a range is a mean over photon energy. The dip is the lowest clear local minimum from 390 to 750 nm, and its place is only rough.", "The lowest plasmon is taken as the first energy at which ε₁ rises through zero with an ε₂ under 2, or under 5 if that zero is sharp. The strongest peak of energy loss can lie far higher. Over 8 eV ε₁ often grazes zero, so the plasmon can be many eV wide, and another zero could have counted. Its energy hasn't been tested against measurement."], "structure": {"cell": {"a": 4.553, "c": 6.565}, "sites": [["Sc", "4i", 0, 0.5, 0.2363], ["Ru", "1a", 0, 0, 0], ["Ru", "1b", 0, 0, 0.5], ["Ru", "1c", 0.5, 0.5, 0], ["Al", "1d", 0.5, 0.5, 0.5]], "relaxed_in": "r²SCAN", "starting_structure": "a calculated one from the Alexandria database"}, "values": {"unscreened_plasma_energy_of_free_electrons_eV": 4.71, "polarisation_of_plasmon_and_onset": "none, as they are those of the mean ε", "lowest_plasmon_eV": 13.22, "interband_onset_eV": null, "reflectance_percent": {"450 nm": 44, "550 nm": 48, "633 nm": 49, "650 nm": 50}, "permittivity_at_633_nm": {"ε1": 2.3, "ε2": 18}, "dip_in_reflectance": {"wavelength_nm": 420, "reflectance_percent": 43}, "interband_ε2": {"0.5 eV": 55, "0.75 eV": 26, "1 eV": 19, "1.25 eV": 18, "1.5 eV": 18, "2 eV": 17, "3 eV": 15, "5 eV": 9.6}, "colour_CIELAB": {"L*": 74, "a*": 1, "b*": 4, "C*": 4}, "sunlight_absorbed_by_an_opaque_piece_percent": 45, "daylight_through_a_10_nm_film_percent": 28, "width_of_hyperbolic_range_eV": 0.0, "absorption_of_a_small_sphere_in_water_um2_per_um3": {"400 to 700 nm": 14, "700 to 1350 nm": 7.0}, "mean_interband_ε2_from_800_to_2500_nm": 24}, "ground_state": {"method": "r²SCAN", "program": "dft", "energy_above_hull_meV_per_atom": 25, "magnetic_order": "none"}, "notes_on_the_results": {"notes": ["The free electrons' plasma energy is 4.71 eV (4.7 across c and 4.8 along c). The mean ε₁ first rises through zero at 1.41 eV, but with an ε₂ of 18 that is too damped to count as a plasmon. The lowest zero that is sharp, or has little loss, is the plasmon at 13.22 eV.", "Up to 8 eV, the mean ε₂ of the transitions between bands has a local peak of 19 at 3.8 eV. It is already over 1 at 0.3 eV, the lowest energy that is looked at, so no onset is given. A clear window, in which it stays under 1 just above the plasmon, is looked for only where the plasmon lies under 5 eV.", "At 633 nm, depending on the polarisation, it reflects 48% across c and 52% along c, a contrast of 4 points.", "The absorption of a small sphere of it in water has no strong, clear peak between 0.5 and 5 eV, but rises to 51 μm² per μm³ by 5 eV. The sphere's plasmon needs ε₁ near −3.5 and a small ε₂.", "From 2.13 eV to 2.40 eV, ε₁ is negative for one polarisation and positive for another, and that is the widest of several such stretches. But to count as hyperbolic it has to be larger in size than ε₂ in both, and no such range is 0.05 eV wide. Within that stretch it comes nearest at 2.28 eV, where ε is 4.1 + 15i across c and −1.3 + 15i along c.", "The remaining notes are on the crystal's structure and ground state.", "Another structure of this formula, one built by analogy with a form of Sc₄Ru₃Sn, in space group R-3m, lies 22 meV per atom below the crystal."]}, "run_times": {"this_property": ["r²SCAN single point with independent-particle optics (8 atoms, 490 k-points, 245-point k-mesh for the optics, 125 bands, k·p interpolation between the k-points): 71 s on 4 vCPUs (Intel Xeon)."]}}